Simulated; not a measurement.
{"material": "amorphous B₀.₉Sc₀.₁O₁.₅ on GaN", "family": "amorphous insulators on GaN and silicon carbide", "design": {"channel": "GaN", "host": "B", "guest": "Sc", "share": 0.1, "nitrogen": 0}, "what": "one cell of amorphous B₀.₉Sc₀.₁O₁.₅", "formula": "Sc5B45O75", "method": "Quenched from the melt with the learned potential PET-MAD, which also gave the vibrations, and relaxed with its cell in r²SCAN (our DFT code). The gap with vibrations is from one snapshot, so its difference from the gap at rest is noisy. A gap is at Γ. It passes over one filled level for every 20 anions, and up to as many empty ones that are spread over fewer than ten atoms. The optical permittivity is from r²SCAN in VASP.", "check_against_measurements": {"summary": "Barriers for holes were compared with 18 photoemission values from three groups, mostly of simple oxides on GaN. A change of insulator within one group's values was 0.63 eV off, against 1.03 eV for predicting no change, but among the metal oxides alone it was hardly better than predicting no change. Barriers for electrons failed the same check (1.6 eV off, no better than no change), and oxynitrides, the interface's own dipole and the other properties are unchecked.", "properties": {"barrier for holes": {"bar": "missed, with an error in a change of 0.63 eV, where 0.5 was allowed and predicting no change gives 1.03", "least_change_taken_as_resolved": "0.65 eV"}}, "failed": {"barrier for electrons": "an error in a change of 1.63 eV, against a bar of 0.50 and 1.60 for predicting no change"}}, "known_limit": "Against 12 measured cases on GaN and SiC, ten of this method's conduction edges were within about 0.8 eV, as often high as low. MgO's was about 3 eV too low, and that of an oxide of Al and Ti 1.5 eV too high. So a change in the barrier for electrons between insulators was no better than predicting none.", "caveats": ["By our own rule, a cell is partly crystallised if its cations' strongest Bragg peak is over half a perfect crystal's. Glassy ones have 0.15 to 0.4 of it, and some lie between.", "The hybrid's gaps of these glasses can miss those of real films by about 2 eV either way. Silica's is 9.9 eV against a measured 8.9 (Afanas'ev and Stesmans, 2000), and MgO's barriers on GaN are 2.3 eV for holes and 0.1 for electrons, against a measured 1.2 and 2.8 (Supardan and colleagues, 2019)."], "quench_ps": 14.7, "partly_crystallised": false, "density_g_cm3": 1.785, "optical_permittivity_zz": 2.087, "gap_ev": {"r2scan": 5.524, "hse06": 6.945, "dielectric_dependent_pbe0": 10.28, "dielectric_dependent_pbe0_with_vibrations": 9.707}, "cations": {"B": {"anions_around": 3.067, "median_bond_angstrom": 1.369}, "Sc": {"anions_around": 5.4, "median_bond_angstrom": 2.135}}, "largest_force_left_ev_angstrom": 0.039, "structure_from_learned_potential": {"lattice_angstrom": [[12.101, 0.0, 0.0], [0.0, 12.101, 0.0], [0.0, 0.0, 12.101]], "sites_fractional": [["B", 0.242, 0.8275, 0.1706], ["O", 0.3432, 0.3471, 0.859], ["O", 0.0706, 0.0571, 0.2657], ["O", 0.2948, 0.287, 0.3416], ["B", 0.0903, 0.5394, 0.893], ["B", 0.2522, 0.5163, 0.0242], ["O", 0.5889, 0.3391, 0.2241], ["B", 0.5707, 0.3036, 0.6322], ["B", 0.2273, 0.0199, 0.4723], ["B", 0.7171, 0.1797, 0.6489], ["B", 0.1063, 0.056, 0.9905], ["O", 0.1556, 0.3951, 0.4287], ["O", 0.7615, 0.9436, 0.3468], ["O", 0.9584, 0.0785, 0.4311], ["O", 0.9035, 0.3127, 0.8279], ["B", 0.582, 0.2245, 0.2285], ["B", 0.8463, 0.0411, 0.0709], ["O", 0.8369, 0.9663, 0.9841], ["B", 0.8974, 0.4682, 0.498], ["B", 0.9339, 0.9441, 0.9324], ["O", 0.483, 0.85, 0.6845], ["B", 0.3097, 0.1898, 0.3985], ["O", 0.0887, 0.3254, 0.7642], ["O", 0.0713, 0.2918, 0.5678], ["O", 0.8277, 0.0173, 0.1769], ["O", 0.6585, 0.5139, 0.2816], ["O", 0.4661, 0.3371, 0.646], ["Sc", 0.3909, 0.4486, 0.5451], ["O", 0.6567, 0.6936, 0.215], ["O", 0.0025, 0.4756, 0.8607], ["Sc", 0.3185, 0.2548, 0.7294], ["O", 0.1589, 0.1596, 0.6892], ["O", 0.3453, 0.4549, 0.0274], ["B", 0.1979, 0.345, 0.3362], ["O", 0.8309, 0.3737, 0.5063], ["O", 0.9143, 0.515, 0.3981], ["O", 0.4231, 0.845, 0.2777], ["O", 0.6558, 0.9441, 0.6921], ["O", 0.3318, 0.8379, 0.1044], ["B", 0.0723, 0.2418, 0.6836], ["B", 0.4193, 0.0732, 0.7814], ["O", 0.8625, 0.7915, 0.4176], ["O", 0.2196, 0.1322, 0.4337], ["B", 0.6872, 0.8851, 0.6009], ["B", 0.0204, 0.5917, 0.5853], ["B", 0.624, 0.793, 0.1684], ["Sc", 0.3216, 0.8221, 0.3983], ["B", 0.0013, 0.3721, 0.8192], ["B", 0.1398, 0.9681, 0.2792], ["B", 0.5481, 0.9322, 0.7288], ["O", 0.7723, 0.9227, 0.5369], ["O", 0.3593, 0.1193, 0.8683], ["O", 0.9385, 0.8893, 0.8336], ["O", 0.1672, 0.9108, 0.1864], ["O", 0.3494, 0.131, 0.0644], ["O", 0.271, 0.6878, 0.4771], ["B", 0.4381, 0.2025, 0.0791], ["O", 0.7658, 0.1618, 0.5472], ["O", 0.1364, 0.348, 0.241], ["B", 0.635, 0.4061, 0.3006], ["B", 0.1645, 0.3458, 0.5311], ["O", 0.4434, 0.7518, 0.5204], ["O", 0.9582, 0.1944, 0.6805], ["O", 0.511, 0.1716, 0.1586], ["O", 0.1868, 0.9408, 0.3798], ["B", 0.3076, 0.095, 0.9676], ["B", 0.3762, 0.3642, 0.9631], ["O", 0.4378, 0.4828, 0.3955], ["B", 0.8003, 0.8818, 0.4327], ["B", 0.1379, 0.0463, 0.665], ["O", 0.0337, 0.6441, 0.4866], ["O", 0.0823, 0.7986, 0.7352], ["O", 0.4496, 0.2949, 0.0179], ["O", 0.1691, 0.9963, 0.5715], ["B", 0.5985, 0.6024, 0.245], ["O", 0.5384, 0.014, 0.4776], ["B", 0.8788, 0.2317, 0.7554], ["O", 0.6532, 0.3774, 0.5946], ["B", 0.0405, 0.2908, 0.2323], ["B", 0.9784, 0.1955, 0.0687], ["O", 0.5034, 0.001, 0.8045], ["Sc", 0.9237, 0.2151, 0.5072], ["Sc", 0.6765, 0.0728, 0.4196], ["O", 0.301, 0.5505, 0.2723], ["O", 0.7741, 0.1933, 0.7449], ["B", 0.0335, 0.8929, 0.7707], ["O", 0.3779, 0.5898, 0.6151], ["B", 0.5182, 0.797, 0.5914], ["B", 0.4349, 0.0501, 0.464], ["O", 0.9827, 0.2864, 0.1376], ["B", 0.9009, 0.768, 0.3099], ["O", 0.4147, 0.1555, 0.4216], ["B", 0.4102, 0.5418, 0.3056], ["O", 0.2333, 0.6038, 0.0944], ["O", 0.0324, 0.9723, 0.9815], ["O", 0.0748, 0.9944, 0.7431], ["O", 0.6889, 0.8819, 0.1718], ["B", 0.7896, 0.914, 0.2213], ["O", 0.3444, 0.9803, 0.4802], ["O", 0.6279, 0.7959, 0.5636], ["B", 0.4295, 0.8284, 0.1664], ["O", 0.1705, 0.4893, 0.9514], ["O", 0.0775, 0.6141, 0.6772], ["O", 0.5241, 0.8012, 0.1138], ["O", 0.4852, 0.6007, 0.2431], ["B", 0.259, 0.6271, 0.2005], ["O", 0.6435, 0.1647, 0.2995], ["O", 0.2334, 0.7336, 0.239], ["O", 0.2573, 0.3509, 0.5919], ["B", 0.3576, 0.6718, 0.5432], ["O", 0.8756, 0.8312, 0.2239], ["O", 0.2124, 0.0361, 0.9609], ["B", 0.0823, 0.6893, 0.7614], ["O", 0.8809, 0.1473, 0.0446], ["O", 0.6049, 0.1981, 0.6529], ["O", 0.9451, 0.5045, 0.5923], ["O", 0.0948, 0.6502, 0.8662], ["B", 0.7123, 0.3732, 0.4994], ["O", 0.3934, 0.1154, 0.6829], ["B", 0.9745, 0.6132, 0.3955], ["B", 0.0106, 0.1156, 0.3405], ["O", 0.9998, 0.2317, 0.3264], ["O", 0.9679, 0.6768, 0.3037], ["O", 0.6654, 0.362, 0.4014], ["O", 0.0779, 0.1602, 0.0268]]}, "structure_after_r2scan": {"lattice_angstrom": [[12.246, 0.058, 0.16], [0.058, 12.242, 0.083], [0.16, 0.083, 11.863]], "sites_fractional": [["B", 0.2394, 0.8205, 0.1736], ["O", 0.3361, 0.3512, 0.8617], ["O", 0.0671, 0.0465, 0.2723], ["O", 0.2913, 0.2858, 0.3382], ["B", 0.0925, 0.5373, 0.8833], ["B", 0.2367, 0.5159, 0.0296], ["O", 0.5863, 0.3523, 0.2259], ["B", 0.5652, 0.3022, 0.6216], ["B", 0.2311, 0.0196, 0.4726], ["B", 0.716, 0.1858, 0.6517], ["B", 0.1211, 0.0459, 0.9995], ["O", 0.1487, 0.3874, 0.4287], ["O", 0.7586, 0.9516, 0.3408], ["O", 0.9603, 0.0707, 0.4454], ["O", 0.8974, 0.3255, 0.8218], ["B", 0.58, 0.2393, 0.2355], ["B", 0.8562, 0.0371, 0.0577], ["O", 0.858, 0.9554, 0.9777], ["B", 0.8988, 0.4644, 0.5005], ["B", 0.9589, 0.9281, 0.9373], ["O", 0.4796, 0.8568, 0.6894], ["B", 0.3089, 0.1893, 0.3955], ["O", 0.0862, 0.3187, 0.7718], ["O", 0.073, 0.2798, 0.5735], ["O", 0.8245, 0.0217, 0.1652], ["O", 0.6474, 0.5306, 0.2692], ["O", 0.461, 0.3337, 0.6431], ["Sc", 0.3849, 0.4497, 0.5487], ["O", 0.6407, 0.7141, 0.222], ["O", 0.0042, 0.4811, 0.8466], ["Sc", 0.3176, 0.2544, 0.7342], ["O", 0.1602, 0.1546, 0.7018], ["O", 0.3315, 0.4589, 0.0308], ["B", 0.1926, 0.3388, 0.3342], ["O", 0.8321, 0.3734, 0.5222], ["O", 0.8952, 0.5187, 0.4005], ["O", 0.4133, 0.8572, 0.2711], ["O", 0.6516, 0.9462, 0.6948], ["O", 0.3257, 0.8285, 0.0995], ["B", 0.0724, 0.2339, 0.6934], ["B", 0.4199, 0.0767, 0.7885], ["O", 0.8497, 0.7929, 0.4099], ["O", 0.2205, 0.129, 0.4287], ["B", 0.6825, 0.8886, 0.6011], ["B", 0.0336, 0.5842, 0.5662], ["B", 0.6142, 0.81, 0.166], ["Sc", 0.3241, 0.8226, 0.4017], ["B", 0.9984, 0.3759, 0.8149], ["B", 0.1395, 0.9614, 0.2849], ["B", 0.5448, 0.9354, 0.734], ["O", 0.7666, 0.9261, 0.5337], ["O", 0.3655, 0.1281, 0.8786], ["O", 0.9726, 0.862, 0.8453], ["O", 0.1657, 0.9031, 0.1914], ["O", 0.3508, 0.1377, 0.0781], ["O", 0.2813, 0.6812, 0.4762], ["B", 0.4346, 0.2129, 0.09], ["O", 0.7657, 0.1635, 0.5487], ["O", 0.1303, 0.3372, 0.2392], ["B", 0.642, 0.4219, 0.2902], ["B", 0.1609, 0.3399, 0.5342], ["O", 0.4423, 0.7567, 0.5266], ["O", 0.9589, 0.1871, 0.6944], ["O", 0.508, 0.1856, 0.1701], ["O", 0.19, 0.9382, 0.3849], ["B", 0.315, 0.0984, 0.9801], ["B", 0.3665, 0.3693, 0.9674], ["O", 0.4347, 0.4792, 0.3958], ["B", 0.7935, 0.8861, 0.4268], ["B", 0.1477, 0.0425, 0.6751], ["O", 0.0305, 0.6396, 0.4655], ["O", 0.1039, 0.7911, 0.7148], ["O", 0.4401, 0.3041, 0.0255], ["O", 0.176, 0.9982, 0.5765], ["B", 0.5853, 0.6207, 0.248], ["O", 0.5378, 0.0195, 0.4786], ["B", 0.8761, 0.2368, 0.7597], ["O", 0.6363, 0.3728, 0.5623], ["B", 0.0381, 0.2776, 0.2349], ["B", 0.9862, 0.1837, 0.0655], ["O", 0.5013, 0.0036, 0.812], ["Sc", 0.9262, 0.2085, 0.5165], ["Sc", 0.6754, 0.0785, 0.4215], ["O", 0.2981, 0.5446, 0.2725], ["O", 0.7716, 0.2036, 0.7476], ["B", 0.0597, 0.877, 0.7723], ["O", 0.3861, 0.5896, 0.6201], ["B", 0.5156, 0.8029, 0.5957], ["B", 0.4347, 0.053, 0.4631], ["O", 0.9789, 0.2673, 0.1416], ["B", 0.884, 0.7679, 0.2985], ["O", 0.4125, 0.158, 0.4218], ["B", 0.404, 0.5443, 0.3101], ["O", 0.2164, 0.6017, 0.1014], ["O", 0.0507, 0.9622, 0.9901], ["O", 0.0962, 0.9821, 0.7575], ["O", 0.6794, 0.8969, 0.1656], ["B", 0.7816, 0.9215, 0.2124], ["O", 0.3473, 0.9818, 0.4783], ["O", 0.624, 0.8016, 0.5643], ["B", 0.4223, 0.8342, 0.1589], ["O", 0.1548, 0.4873, 0.9606], ["O", 0.0979, 0.6097, 0.6514], ["O", 0.5192, 0.8162, 0.1052], ["O", 0.4732, 0.6191, 0.2571], ["B", 0.2524, 0.6231, 0.2056], ["O", 0.6416, 0.1816, 0.3087], ["O", 0.2329, 0.7287, 0.2454], ["O", 0.2521, 0.3504, 0.5939], ["B", 0.3642, 0.6708, 0.5468], ["O", 0.8609, 0.8328, 0.2115], ["O", 0.2287, 0.0297, 0.9748], ["B", 0.1032, 0.6816, 0.7382], ["O", 0.8955, 0.1388, 0.0231], ["O", 0.605, 0.2033, 0.6565], ["O", 0.9662, 0.4937, 0.5835], ["O", 0.1144, 0.6415, 0.845], ["B", 0.7201, 0.3753, 0.485], ["O", 0.3914, 0.1151, 0.6873], ["B", 0.958, 0.6119, 0.3847], ["B", 0.0108, 0.1063, 0.3502], ["O", 1.0, 0.2212, 0.3343], ["O", 0.9445, 0.6736, 0.2902], ["O", 0.7086, 0.384, 0.375], ["O", 0.0893, 0.1489, 0.0342]]}, "run_times": ["r²SCAN and HSE06 on the channel's crystal in our DFT code (4 atoms): 11 s on 16 vCPUs (Intel Xeon).", "melt, quench and vibrations of the glass with PET-MAD, 6 runs (125 atoms): 2,809 to 3,180 s each on 4 vCPUs (AMD EPYC).", "r²SCAN relaxation of the glass in our DFT code, 6 runs (125 atoms): 286 to 665 s each on 16 vCPUs (AMD EPYC, Intel Xeon).", "levels of the glass in our DFT code, once with HSE06 and twice with dielectric-dependent PBE0, 6 runs (125 atoms): 244 to 574 s each on 16 vCPUs (AMD EPYC, Intel Xeon).", "melt and quench of the insulator on the channel with PET-MAD, 10 runs (312 atoms): 1,058 to 1,781 s each on 16 vCPUs (AMD EPYC).", "r²SCAN relaxation of the stack in our DFT code, 10 runs (402 atoms): 544 to 1,345 s each on 16 vCPUs (Intel Xeon)."]}